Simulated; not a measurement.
{"formula": "Rb4ScPu3Se8", "space_group": "R-3m", "property": "Bader charges", "method": {"name": "r²SCAN+rVV10, with Bader's analysis of the density", "program": "our DFT code", "known_error": "In our tests on over 100 crystals, our DFT code's and VASP's mean charges of an element differed by 0.01 e in the median, and by about 0.3 e at most, in perchlorates, where our DFT code's match a calculation with all the electrons."}, "notes": ["A Bader charge is not an oxidation state: in a salt it's usually smaller, and in an alloy it also counts how the atoms share the space.", "Our own script averages the atoms' charges, and gives any maximum of the density on a bond between two like atoms of a non-metal or metalloid to those atoms.", "The values leave out spin–orbit coupling.", "The remaining notes are on the crystal's structure and ground state.", "A partly filled 5f shell has several states in r²SCAN, and a calculation can end in one that is up to 0.1 eV per atom above the lowest, with another gap and another ranking of the magnetic orders.", "r²SCAN puts the filled 5f levels of plutonium too high and the empty ones too low, so the real gap may be much wider than r²SCAN's.", "With spin–orbit coupling a gap in r²SCAN+rVV10 is usually too narrow, so it needn't be nearer the real one than the gap without.", "r²SCAN+rVV10 can choose the wrong magnetic order, or give one to a crystal that really has none."], "caution": "The crystal's structure or ground state is in some doubt; see the notes after the results.", "values": {"mean_charges_e": {"Rb": 0.78, "Sc": 1.84, "Pu": 1.73, "Se": -1.27}, "mean_basin_volumes_Å3": {"Rb": 28.4, "Sc": 11.5, "Pu": 21.8, "Se": 37.4}}, "structure": {"cell": {"a": 8.479, "c": 23.584}, "sites": [["Rb", "3a", 0, 0, 0], ["Rb", "9e", 0.5, 0, 0], ["Sc", "3b", 0, 0, 0.5], ["Pu", "9d", 0.5, 0, 0.5], ["Se", "6c", 0, 0, 0.2342], ["Se", "18h", 0.1589, 0.8411, 0.5647]], "relaxed_in": "r²SCAN+rVV10", "starting_structure": "a calculated one from the Alexandria database"}, "ground_state": {"method": "r²SCAN+rVV10", "program": "our DFT code", "energy_above_hull_meV_per_atom": 5, "magnetic_order": "ferromagnetic", "kind_of_order_is_decided_in_this_method": false}, "notes_on_the_results": {"notes": ["The remaining notes are on the crystal's structure and ground state.", "The ground state's moments on plutonium are the spins alone, without the orbital moments that spin–orbit coupling brings. The real moments on plutonium, and their order, may be quite different, or they may vanish.", "The magnetic order is undecided, since the lowest states are too close to rank with confidence."]}, "run_times": {"this_property": ["Our DFT code, r²SCAN+rVV10 single point with Bader charges (16 atoms, 98 k-points, spin-polarised): 63 s on 16 vCPUs (Intel Xeon)."]}}